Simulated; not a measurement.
{"formula": "Ni2Au2In", "space_group": "P4/mbm", "property": "Mössbauer parameters", "of": {"nucleus": "197Au"}, "method": {"name": "r²SCAN", "program": "dft", "known_error": "Those of linear gold(I) were 11 to 38% too small, and those of square-planar gold(III) up to 1.9 mm/s off, most of all where the measured one is near zero."}, "notes": ["Spin–orbit coupling is left out, which can move the gradients at and beside Au and In. In our tests it moved some heavy elements' by next to nothing, and Bi's in Bi₂Se₃ by over half."], "structure": {"cell": {"a": 6.521, "c": 3.686}, "sites": [["Ni", "4g", 0.1282, 0.6282, 0], ["Au", "4h", 0.3353, 0.8353, 0.5], ["In", "2a", 0, 0, 0]], "relaxed_in": "r²SCAN", "starting_structure": "a calculated one from the Alexandria database"}, "values": {"sites": {"Au": {"isomer_shift_mm_per_s": null, "quadrupole_splitting_mm_per_s": 2.07, "Vzz_1e21_V_per_m2": 18.6, "asymmetry": 0.55, "Vzz_axis": "at right angles to c"}}}, "ground_state": {"method": "r²SCAN", "program": "dft", "energy_above_hull_meV_per_atom": 113, "magnetic_order": "none"}, "notes_on_the_results": {"notes": ["The parameters are for atoms at rest. Velocities are for the γ ray of 77.3 keV. The splitting has the sign of eQVzz, for the ground level's tabulated quadrupole moment Q of +547 mb (Stone, IAEA, INDC(NDS)-0833, 2021).", "At Au the isomer shift comes out as +2.24 mm/s.", "By Löwdin's projections in the DFT code, Au's d orbitals hold 9.70 electrons, and dxy + dx²−y² − (dxz + dyz)/2 − dz² is 0.00, with z along the axis of Vzz. These counts move charge from anions to cations, so they compare only between sites with like neighbours, and to about 0.03 electron. A positive imbalance makes Vzz more positive, but uneven p orbitals, which aren't counted, often outweigh it.", "The isomer shift is against a source in Pt, from the density at the nucleus by a straight line that is fitted to the measured shifts of 12 sites. It misses those by nearly a fifth of their range, so the shift isn't given as a value."]}, "run_times": {"this_property": ["r²SCAN single point with electric field gradients (10 atoms, 2,430 k-points): 2.1 min on 4 vCPUs (Intel Xeon).", "r²SCAN single point with electric field gradients on a coarser k-mesh as a check (10 atoms, 1,176 k-points): 1.8 min on 4 vCPUs (Intel Xeon).", "r²SCAN single point (10 atoms, 576 k-points): 58 s on 4 vCPUs (Intel Xeon).", "Together these used 19 vCPU-minutes."]}}